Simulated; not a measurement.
{"formula": "CuZrSnS4", "space_group": "Imma", "property": "plasma frequency and Fermi velocity", "method": {"name": "r²SCAN", "program": "The DFT code and BoltzTraP2 26.3.1", "known_error": "In our tests on 28 metals, its plasma frequencies missed the measured ones by 13% in the median and were mostly too high, most of all in the magnets Fe and FeSn, at 1.7 and 2.6 times the measured."}, "notes": ["BoltzTraP2 interpolated the bands from 125 irreducible k-points. The sums over the Fermi surface are at 300 K, without spin–orbit coupling. The plasma frequency is Drude's, unscreened. All electrons are taken to have one mean free path λ, which isn't calculated. Correlations that make electrons heavier are left out."], "structure": {"cell": {"a": 7.375, "b": 7.463, "c": 10.745}, "sites": [["Cu", "4e", 0, 0.25, 0.6254], ["Zr", "4c", 0.25, 0.25, 0.25], ["Sn", "4a", 0, 0, 0], ["S", "8h", 0, 0.0061, 0.2482], ["S", "8i", 0.243, 0.25, 0.4882]], "relaxed_in": "r²SCAN", "starting_structure": "a calculated one from the Alexandria database"}, "values": {"plasma_frequency_eV": 2.39, "rms_fermi_velocity_1e5_m_per_s": 3.92, "resistivity_times_mean_free_path_1e-16_ohm_m2": 37.3, "lowest_plasma_frequency_eV": 1.8, "highest_plasma_frequency_eV": 3.04, "resistivity_times_mean_free_path_along_best_axis_1e-16_ohm_m2": 26.7, "resistivity_times_mean_free_path_along_worst_axis_1e-16_ohm_m2": 46.8}, "ground_state": {"method": "r²SCAN", "program": "dft", "energy_above_hull_meV_per_atom": 51, "magnetic_order": "none"}, "notes_on_the_results": {"notes": ["The plasma frequency is 3.04 eV along c, 2.17 along b and 1.80 along a, with a root mean square of 2.39. On their own k-mesh, these sums have 0.30 states per eV and atom at the Fermi level.", "The resistivity times λ is 26.7 × 10⁻¹⁶ Ω m² along c, 46.0 along b and 46.8 along a, with a harmonic mean of 37.3."]}, "run_times": {"this_property": ["r²SCAN single point with band energies, 3 runs (14 atoms, 144 k-points): from 10 s (bands at 48 k-points) to 33 s (bands at 320 k-points) on 16 vCPUs (AMD EPYC), summing to 58 s.", "BoltzTraP2, band interpolation and Boltzmann transport, 2 runs (14 atoms, 3 bands): 3 s (48 irreducible k-points) and 3 s (125 irreducible k-points) on 4 vCPUs (AMD EPYC).", "Together these used 16 vCPU-minutes."]}}